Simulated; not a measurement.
{"defect": "interstitial H", "place": "1.0 Å into the GaAs from interface 2, the lower As-terminated (001) face of GaAs under Al₂O₃", "stack": "Al₂O₃ on As-terminated GaAs(001)", "series": ["interstitial H in a stack of Al₂O₃ on As-terminated GaAs(001), by its depth at interface 2, the lower As-terminated (001) face of GaAs under Al₂O₃"], "model": "The clean cell has 242 atoms and is 11.3 × 11.3 Å in the plane. It repeats 19 Å of GaAs and 12 Å of amorphous Al₂O₃, with no vacuum. The cell is a periodic stack of 19 Å of GaAs(001), at its own r²SCAN lattice in the plane, and 12 Å of amorphous Al₂O₃, of about 3.1 g/cm³. The channel's two faces have 12 As–Al and 4 As–H bonds, and 4 As–As between their own atoms. The film has just enough oxygen to close every shell. The learned potentials NEP89 and PET-MAD melted the film and cooled it over about 110 ps, with restraints that kept the faces' chosen bonds, the layers and a small dipole, and kept it from crystallising. It was chosen from several such quenches for a clean gap and a weak field in the channel, in r²SCAN. r²SCAN made and undid 24 defects in it, to let it settle, and relaxed its atoms and its period. A real interface has many local structures, and this is only one model. Its faces' As was allowed to bond to the film's metal but not to O, which sets a large dipole. Eight As atoms there are threefold. In HSE06 the film's bands, and probably its defects' levels with them, lie 1.0 eV lower against the channel than on a cation-terminated (001) face, and the barrier for electrons is 0.4 eV in place of 1.4. Measured barriers are nearer the latter.", "method": "Plane-wave PAW DFT in our DFT code, with waves that fade out about a cutoff of 510 eV and end at 561, the one k-point (¼, ¼, ¼) and 0.01 eV of Gaussian smearing. The meta-GGA r²SCAN and the screened hybrid HSE06 each relaxed all the atoms, at a fixed lattice. The learned potential PET-MAD, which knows no charge, relaxed 74 starts near this site and proposed 19 forms. Rough neutral single points, and then the relaxed states' orbitals, suggested which charges could be stable with the Fermi level between about -1.6 and 1.8 eV on HSE06's scale below. No charge past ±4 was tried, nor past ±2 in a cell that differs from the clean one only by an O atom or an added H. r²SCAN relaxed the likeliest forms, and some that were built by rule, with the charge +1, 0, −1 or −2. In each charge that it held, it also relaxed any new form among the lowest two that another learned potential found from those forms and 32 or more distortions. That search had two rounds, whose starts and forms are counted together, repeats included. The second had more and other distortions, and handed up to twice as many forms to r²SCAN. HSE06 relaxed the lowest of them and further starts, with the charge +1, 0 or −1. Each charge's lowest state was then solved again, in every functional, with a free spin and a search for lower electronic states. A charge counts only if it stays at the defect. Its periodic images are removed by this study's own solution of Komsa and Pasquarello's model, with a Gaussian charge and a fitted dipole between layers of calculated permittivity, lined up at the far atoms. As a check, HSE06 relaxed each state again in a cell of twice the area, without that search. A layer's band edges are calculated apart, in the same functional on a k-mesh, and lined up by the potential at its inner atoms. They are the bulk material's, and lack a thin layer's confinement, though a monolayer's are those of the lone sheet. A crystal's have r²SCAN's shift from spin–orbit coupling, which nothing else has, and a glass's lie in the tails of its bands. No energy has vibrations or temperature.", "known_errors": "Against 10 measured levels of dangling bonds at Si and SiC under SiO₂, HSE06 was 0.58 eV off on average (28% of the gap). That failed our check, as it did no better between like cases than predicting no change. On Si its +1/0 levels were on average 0.31 eV too low (28%), and its 0/−1 levels 0.13 eV too high (12%). On SiC those of a C adatom over a second-layer C, which may not be the measured centre, were 2.01 eV too high (62%). Against 46 measured levels of main-group defects in bulk crystals, placed in the middle of such stacks' channels, HSE06 gave a value for 43, and was 0.13 eV off on average (7% of the gap). That missed our marks, but beat predicting no change between like cases. Against 24 measured levels of transition metals placed likewise, HSE06 was 0.18 eV off on average (13% of the gap). That passed our check. Against 9 measured levels in insulators, which are less surely assigned, HSE06 gave a value for 7, and was 0.54 eV off on average (8% of the insulator's calculated gap), mostly too low. That missed our marks, but beat predicting no change between like cases. Against 36 measured valence offsets at insulators, HSE06 was 0.73 eV off on average (36% of their size), mostly too low. That missed our marks, but beat predicting no change between like cases. HSE06's isotropic hyperfine couplings were a median of 22% from 9 measured ones. That missed our marks, but beat predicting no change between like cases. This stack's HSE06 barrier for holes from GaAs into amorphous Al₂O₃, as a mean over its interfaces, is 1.01 eV (36%) over the median of 3 laboratories' measurements, which span 0.7 eV. This stack's HSE06 barrier for electrons from the valence edge of GaAs into amorphous Al₂O₃, as a mean over its interfaces, is 1.87 eV (54%) under the median of 2 laboratories' measurements. A 4×4 k-mesh moved r²SCAN's formation energies of seven defects by up to 0.03 eV (about 1%) in a stack on Si that is 12 Å wide, and a Si vacancy's by 0.18 eV (about 5%) in one of 11 Å. The search for forms had one round unless the method says two, and it can miss a lower one, above all in a glass. After one round, a harder search put some charge over 0.1 eV lower in r²SCAN in 18 of 70 random defects, by 0.55 eV on average (19% of those formation energies) and up to 1.3. After two, a third round did so in 8 of 50 others, by 0.47 eV on average (23% of those formation energies) and up to 1.0. A state with fewer than two unpaired electrons had our DFT code's light search for lower electronic states, and its standard one lowered none of 180 such states. In 139 defects, VASP's r²SCAN levels on the same structures differed by 0.02 eV on average (0.8% of the first layer's HSE06 gap).", "notes": ["At a level outside the gap of GaAs, one of the two charges would in time give its carrier to those bands. It stays at the defect here, since this thin cell's gap is wider or its own atoms hold it."], "conventions": "Edges, levels and orbitals count from each functional's own valence edge of GaAs, where that layer comes nearest to the defect. A formation energy has the Fermi level there, and exchanges atoms with H₂ molecules. Atoms keep their numbers in the clean stack. The near atoms' places count from the defect's centre, with z across the layers. Each is at its periodic image nearest that, so a bond may cross the cell's edge. An IAO charge is an atom's charge in our DFT code's intrinsic atomic orbitals. A distortion includes any shift of whole layers against each other, which so small a cell can exaggerate.", "band_edges_eV": {"HSE06": {"GaAs": {"valence": 0.0, "conduction": 1.25}, "amorphous Al₂O₃": {"valence": -3.64, "conduction": 1.79}}, "HISS": {"GaAs": {"valence": 0.0, "conduction": 1.62}, "amorphous Al₂O₃": {"valence": -4.22, "conduction": 2.29}}, "TASK": {"GaAs": {"valence": 0.0, "conduction": 1.56}, "amorphous Al₂O₃": {"valence": -3.36, "conduction": 2.76}}, "r²SCAN": {"GaAs": {"valence": 0.0, "conduction": 0.85}, "amorphous Al₂O₃": {"valence": -3.06, "conduction": 1.32}}, "G₀W₀ from HSE06, in the bulk crystal, on HSE06's scale, with no like correction to the defect's levels": {"known_error": "G₀W₀'s edges aren't shown to be better than the hybrids'. It has no vertex terms or vibrations, its gap of Si is 1.41 eV, or 26% over the 1.12 measured at room temperature, and a start from r²SCAN made seven crystals' gaps 6 to 15% narrower.", "GaAs": {"valence": -0.58}}}, "lowest held charges as the Fermi level rises through the gap of GaAs": {"HSE06": ["+1", "−1"], "HISS": ["+1", "−1"], "TASK": ["+1", "−1"], "r²SCAN": ["+1", "−1"]}, "charge_transition_levels": [{"charges": "+1/0", "eV": {"HSE06": 1.45, "HISS": 1.58, "TASK": 1.29, "r²SCAN": 1.12}, "against GaAs": {"over the conduction edge": ["HSE06", "r²SCAN"], "in the gap": ["HISS", "TASK"]}, "in_HSE06": {"both_charges_can_be_the_lowest": false, "mass_weighted_distortion_angstrom_root_u": 9.6, "note": "The two charges differ in their bonds, so the distortion and any relaxation energy include that rebonding, which may have a barrier.", "from the edges of GaAs, eV": {"over_valence": 1.45, "under_conduction": -0.2}, "from the edges of amorphous Al₂O₃, eV": {"over_valence": 5.1, "under_conduction": 0.34}, "at the fixed atoms of charge 0": {"vertical_level_eV": 0.53, "relaxation_energy_eV": 0.92}, "eV in a cell of twice the area": 1.52}}, {"charges": "+1/−1", "eV": {"HSE06": 1.0, "HISS": 1.17, "TASK": 0.93, "r²SCAN": 0.73}, "against GaAs": {"in the gap": ["HSE06", "HISS", "TASK", "r²SCAN"]}, "in_HSE06": {"both_charges_can_be_the_lowest": true, "mass_weighted_distortion_angstrom_root_u": 10.7, "note": "The two charges differ in their bonds, so the distortion and any relaxation energy include that rebonding, which may have a barrier.", "from the edges of GaAs, eV": {"over_valence": 1.0, "under_conduction": 0.25}, "from the edges of amorphous Al₂O₃, eV": {"over_valence": 4.65}, "eV in a cell of twice the area": 1.04}}, {"charges": "0/−1", "eV": {"HSE06": 0.55, "HISS": 0.75, "r²SCAN": 0.33}, "against GaAs": {"in the gap": ["HSE06", "HISS", "TASK", "r²SCAN"]}, "in_HSE06": {"both_charges_can_be_the_lowest": false, "note": "The two charges differ in their bonds, so the distortion and any relaxation energy include that rebonding, which may have a barrier.", "from the edges of GaAs, eV": {"over_valence": 0.55, "under_conduction": 0.7}, "from the edges of amorphous Al₂O₃, eV": {"over_valence": 4.19, "under_conduction": 1.25}, "at the fixed atoms of charge 0": {"vertical_level_eV": 1.45, "relaxation_energy_eV": 0.9}, "eV in a cell of twice the area": 0.57}}], "U = E(q+1) + E(q−1) − 2E(q), in eV, by q": {"0": {"TASK": -0.72}}, "charge_states": [{"charge": "+1", "formation_energy_eV": {"HSE06": -0.93, "HISS": -1.18, "r²SCAN": -0.67}, "in_HSE06": {"net_spin_moment_mu_B": 0, "atoms": [{"atom": "H243", "bonds_angstrom": {"As6": 1.522}, "iao_charge": -0.02}], "new_bonds_angstrom": {"As6–H243": 1.52}, "largest_move_of_a_host_atom_angstrom": {"within 5 Å": 0.37, "beyond": 0.06}, "included_correction_for_periodic_images_eV": 0.05, "near_atoms_angstrom": {"As2": [0.8, 0.74, -0.01], "Ga12": [-0.08, 2.49, 1.43], "Ga13": [2.54, -0.12, 1.48], "O158": [-0.05, -1.57, -2.58], "As1": [-1.95, -2.41, 0.12], "Al154": [1.2, 2.03, -2.04], "Al214": [-0.97, -0.11, -3.1], "Ga9": [-2.89, -0.34, 1.45], "O196": [1.43, -2.54], "As17": [-1.47, 2.91], "O148": [1.05, 0.69, -3.24], "Ga10": [-0.06, -3.12], "Al209": [1.74, -2.93], "As18": [1.31, -1.63, 3.03], "Al162": [-0.96, -3.05, -2.11], "H107": [-2.75, 2.71, 0.38], "As6": [-4.27, 0.93, -0.14], "H243": [-5.35, -0.13, -0.28]}}, "change of HSE06's formation energy in a cell of twice the area, eV": 0.0, "higher_forms_without_the_electronic_search": {"r²SCAN": [{"eV_higher": 0.37, "net_spin_moment_mu_B": 0, "new_bonds_angstrom": {"As6–H243": 1.52, "Ga14–H108": 1.92}, "broken_bonds_angstrom": {"As5–Ga14": 3.17}}, {"eV_higher": 0.46, "net_spin_moment_mu_B": 0, "new_bonds_angstrom": {"As2–H243": 1.51}, "broken_bonds_angstrom": {"Al180–O194": 2.61, "O215–Al223": 2.63}}, {"eV_higher": 1.26, "net_spin_moment_mu_B": 0, "new_bonds_angstrom": {"As1–H243": 1.52}, "broken_bonds_angstrom": {"As1–Ga9": 3.59}}, {"eV_higher": 1.55, "net_spin_moment_mu_B": 0, "new_bonds_angstrom": {"O225–H243": 0.99}, "broken_bonds_angstrom": {"Al214–O225": 2.68}}]}}, {"charge": "0", "formation_energy_eV": {"HSE06": 0.52, "HISS": 0.41, "r²SCAN": 0.45}, "in_HSE06": {"net_spin_moment_mu_B": 1, "atoms": [{"atom": "H243", "bonds_angstrom": {"As2": 1.524}, "iao_charge": 0.01}, {"atom": "As1", "bonds_angstrom": {"Ga10": 2.423, "Al162": 2.471, "Ga9": 2.589}, "bond_angles_degrees": [102.3, 107.2, 143.3], "iao_charge": -0.23, "iao_charge_in_the_clean_stack": -0.12}, {"atom": "Al180", "bonds_angstrom": {"O225": 1.921, "O196": 1.927, "O215": 1.938, "O202": 2.142, "As6": 2.483}, "iao_charge": 1.11, "iao_charge_in_the_clean_stack": 1.12}, {"atom": "O194", "bonds_angstrom": {"Al223": 1.687, "Al216": 1.69}, "bond_angles_degrees": [138.2], "iao_charge": -0.94}, {"atom": "O215", "bonds_angstrom": {"Al117": 1.742, "Al184": 1.836, "Al180": 1.938}, "bond_angles_degrees": [98.9, 99.2, 159.6], "iao_charge": -0.89, "iao_charge_in_the_clean_stack": -0.88}, {"atom": "Al223", "bonds_angstrom": {"O194": 1.687, "O181": 1.786, "O142": 1.836, "O146": 1.889}, "bond_angles_degrees": [97.6, 98.3, 103.8, 108.7, 114.2, 134.7], "iao_charge": 1.34, "iao_charge_in_the_clean_stack": 1.34}], "new_bonds_angstrom": {"As2–H243": 1.52}, "broken_bonds_angstrom": {"Al180–O194": 2.64, "O215–Al223": 2.55}, "largest_move_of_a_host_atom_angstrom": {"within 5 Å": 0.46, "beyond": 0.24}, "hirshfeld_spins": {"As1": 0.3, "As8": 0.19, "Al211": 0.09}, "hyperfine_couplings_MHz": [{"atom": "As8", "isotope": "As-75", "isotropic": 971.6, "principal_values": [912.9, 928.3, 1073.8]}, {"atom": "As1", "isotope": "As-75", "isotropic": 599.0, "principal_values": [497.4, 501.5, 798.2]}, {"atom": "As7", "isotope": "As-75", "isotropic": 237.4, "principal_values": [232.0, 235.1, 245.0]}, {"atom": "Al211", "isotope": "Al-27", "isotropic": 190.2, "principal_values": [182.2, 183.6, 204.9]}], "localised_orbitals": [{"eV": 0.63, "spin": "up", "filling": 1.0, "share_on_the_near_atoms": 0.4, "largest_shares": {"As1": 0.22, "As8": 0.19, "Al211": 0.07, "As7": 0.05}}, {"eV": 1.42, "spin": "down", "filling": 0.0, "share_on_the_near_atoms": 0.39, "largest_shares": {"As1": 0.18, "As8": 0.13, "Al211": 0.07, "H243": 0.05}}], "included_correction_for_periodic_images_eV": 0.0, "near_atoms_angstrom": {"H243": [0.0, 0.0, 0.0], "As2": [1.11, 1.04, 0.14], "As1": [-1.74, -2.27, 0.16], "O158": [-0.08, -1.53, -2.61], "Ga12": [-0.16, 2.62, 1.57], "Ga13": [2.67, -0.23, 1.65], "Al154": [1.18, 2.06, -2.13], "Ga9": [-2.93, -0.33, 1.39], "O196": [1.4, -2.45], "Al214": [-1.17, -0.17, -3.11], "As17": [-1.48, 1.05, 2.92], "Ga10": [0.01, -3.08, 1.62], "O148": [1.12, 0.7, -3.26], "Al209": [1.71, -1.06, -2.98], "As18": [1.32, -1.65, 3.1], "Al162": [-0.96, -3.02, -2.06], "H107": [-2.75, 2.68, 0.29], "O225": [-2.97, -0.64, -2.87], "Al180": [-3.53, 1.1, -2.28], "Al184": [-1.71, 3.26, -2.75], "As6": [-4.57, 0.62, -0.08], "O215": [-3.53, 2.97, -2.79], "O181": [3.15, -4.69], "Al216": [-2.77, -0.52, -5.38], "O194": [-3.43, 0.97, -4.92], "O202": [-5.59, 1.52, -2.73], "Al223": [-3.23, 2.61, -5.3], "Al117": [-5.2, 3.14, -3.24], "O146": [-5.02, 3.15, -5.02], "O142": [-2.95, 2.93, -7.08]}}, "change of HSE06's formation energy in a cell of twice the area, eV": 0.07, "higher_forms_without_the_electronic_search": {"HSE06": [{"eV_higher": 0.11, "net_spin_moment_mu_B": 1, "new_bonds_angstrom": {"As6–H243": 1.56}, "broken_bonds_angstrom": {"As6–Al180": 3.2}}], "r²SCAN": [{"eV_higher": 0.11, "net_spin_moment_mu_B": 1, "new_bonds_angstrom": {"As6–H243": 1.56}, "broken_bonds_angstrom": {"As6–Al180": 3.22}}]}}, {"charge": "−1", "formation_energy_eV": {"HISS": 1.16, "r²SCAN": 0.78}, "in_HSE06": {"net_spin_moment_mu_B": 0, "atoms": [{"atom": "H243", "bonds_angstrom": {"As1": 1.547}, "iao_charge": -0.01}, {"atom": "As1", "bonds_angstrom": {"H243": 1.547, "Ga10": 2.425, "Al162": 2.483, "Ga9": 2.572}, "bond_angles_degrees": [91.1, 92.6, 93.3, 105.1, 110.6, 143.7], "iao_charge": -0.13, "iao_charge_in_the_clean_stack": -0.12}, {"atom": "As8", "bonds_angstrom": {"Al211": 2.36, "Ga14": 2.405, "Ga11": 2.464}, "bond_angles_degrees": [95.7, 102.7, 125.8], "iao_charge": -0.32, "iao_charge_in_the_clean_stack": -0.07}], "new_bonds_angstrom": {"As1–H243": 1.55}, "broken_bonds_angstrom": {"As1–As8": 3.26}, "largest_move_of_a_host_atom_angstrom": {"within 5 Å": 0.71, "beyond": 0.24}, "included_correction_for_periodic_images_eV": 0.04, "near_atoms_angstrom": {"H243": [-0.33, -0.87, -0.13], "As2": [1.03, 0.94, 0.04], "As1": [-1.4, -1.96, 0.1], "Ga12": [-0.14, 2.52, 1.44], "Ga13": [2.64, -0.13, 1.52], "O158": [-0.04, -1.58, -2.72], "Al154": [1.21, 2.06, -2.07], "Al214": [-0.97, -0.08, -3.13], "Ga9": [-2.99, -0.36, 1.33], "O196": [-1.67, 1.42, -2.53], "As17": [-1.51, 1.03, 2.86], "O148": [1.02, 0.69, -3.24], "Ga10": [0.04, -3.11, 1.67], "Al209": [1.73, -1.06, -2.94], "As18": [1.38, -1.63, 3.06], "Al162": [-0.95, -3.03, -2.1], "H107": [-2.8, 2.62, 0.23], "As8": [-3.91, -4.05, 0.22], "Ga11": [-2.96, 5.33, 1.38], "Ga14": [-5.59, -3.29, 1.77], "Al211": [-5.33, -4.11, -1.66]}}, "change of HSE06's formation energy in a cell of twice the area, eV": 0.09, "higher_forms_without_the_electronic_search": {"r²SCAN": [{"eV_higher": 0.24, "net_spin_moment_mu_B": 0, "new_bonds_angstrom": {"As1–H243": 1.59}, "broken_bonds_angstrom": {"As1–As8": 3.59}}, {"eV_higher": 0.67, "net_spin_moment_mu_B": 0, "new_bonds_angstrom": {"As6–H243": 1.57}, "broken_bonds_angstrom": {"As1–As8": 3.61, "As6–Al180": 3.22}}, {"eV_higher": 1.02, "net_spin_moment_mu_B": 0, "new_bonds_angstrom": {"Al118–H243": 1.71, "Al211–H243": 1.68}}]}}], "agreement_of_the_functionals": {"formation_energies_of_one_sign": "3 of 3"}, "run_times": ["r²SCAN relaxation in our DFT code, 28 runs (242 to 243 atoms): 139 to 2,678 s each on 16 vCPUs (AMD EPYC, AMD EPYC 9755, Intel Xeon, Intel Xeon 6975P-C).", "search of the defect's forms with the learned potential PET-MAD, 2 runs (243 atoms): 328 to 341 s each on 16 vCPUs (AMD EPYC).", "r²SCAN single point with a search for lower states in our DFT code, 4 runs (242 to 243 atoms): 100 to 229 s each on 32 vCPUs (AMD EPYC, Intel Xeon).", "r²SCAN rough single points on the proposed forms in our DFT code, 6 runs (243 atoms): 37 to 221 s each on 16 vCPUs (AMD EPYC, Intel Xeon, Intel Xeon 6975P-C).", "relaxations with a learned potential, and not DFT, 6 runs (243 atoms): 6 to 16 s each on one shared H100.", "HSE06 relaxation in our DFT code, 2 runs (242 to 484 atoms): 32 to 51 s each on one H200.", "HSE06 single point with a search for lower states in our DFT code (242 atoms): 48 s on one H200.", "HSE06 relaxation in our DFT code, 5 runs (243 atoms): 233 to 1,312 s each on 32 vCPUs (AMD EPYC, Intel Xeon).", "HSE06 single point with a search for lower states in our DFT code, 3 runs (243 atoms): 874 to 2,606 s each on 32 vCPUs (AMD EPYC, Intel Xeon).", "HISS single point with a search for lower states in our DFT code, 3 runs (243 atoms): 62 to 63 s each on one H100.", "HISS single point with a search for lower states in our DFT code (242 atoms): 74 s on one H200.", "TASK single point with a search for lower states in our DFT code, 3 runs (243 atoms): 14 to 17 s each on one H100.", "TASK single point with a search for lower states in our DFT code (242 atoms): 99 s on 32 vCPUs (AMD EPYC).", "HSE06 single point with a search for lower states in our DFT code, 2 runs (243 atoms): 47 to 48 s each on one H100.", "r²SCAN relaxation in our DFT code (242 atoms): 16 s on one H100.", "HSE06 relaxation in our DFT code, 3 runs (485 atoms): 57 to 131 s each on one H100."]}